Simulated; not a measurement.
{"material": "amorphous SiO₂/largely crystalline HfO₂ with an oxide layer of 75% Sn and 25% Li", "family": "dipole layers between amorphous silica and largely crystalline hafnia", "design": {"dopant": "Sn", "codopant": "Li", "share": 25}, "added_cations_1e14_per_cm2": {"Li": 1.81, "Sn": 5.44}, "method": "Learned potentials made this structure. NEP89 quenched the two films, and PET-MAD relaxed them, and then, with every mass set to 25 u, melted the middle of the stack at 5000 K, held it at 3200 K for 4.5 ps, cooled it to 1400 K in 9 ps and then to 100 K, and relaxed it. r²SCAN at 500 eV (PAW, Γ point, dipole correction) then relaxed it for up to 12 steps, towards 0.12 eV/Å. Atoms tagged 0 stayed where the potentials put them, and those tagged 2 moved as one body. The undoped stacks' and crystalline oxides' values were calculated beforehand in the DFT code, with the same PAW files. A threshold shift is the vacuum step of a blank, which is the same stack with a layer of HfO₂, less this stack's.", "check_against_measurements": "This method missed its check: for six elements, differences between mean shifts were 0.32 V off, where 0.25 was allowed and predicting no change gives 0.44. That supports a large change's direction, and not its size. The other quantities are unchecked. No measured shift was compared for Li. No measured shift was compared for Sn.", "limits": "There is no silicon channel, gate metal or fixed charge, and the layer was put at the interface by hand. The potentials have no explicit long-range electrostatics. PET-MAD's energies favour large dipoles more than r²SCAN's do, so it probably exaggerates differences between layers. The slab's free faces can set its gap. The melt's height is fixed by an assumed volume for each oxide, which the added thickness mostly repeats.", "note": "This is one small glass. Its step scatters from glass to glass by 0.6 to 1.2 V, depending on the layer, so only the mean of many is a prediction. A state's shares are as the DFT code divides it among the atoms, and another division would give other shares.", "zero_of_the_shifts": "The blank only adds HfO₂ to HfO₂, which should shift nothing, yet its vacuum step lies 0.26 ± 0.05 V from that of the stack with no layer, for an unknown cause. So the zero of these shifts is unsure by about that much, and those from the blank were mostly more negative than the measured ones.", "threshold_shift_of_all_cells_V": {"mean": -0.307, "standard_error": 0.076, "cells": 122, "mean_from_the_stack_with_no_layer": -0.059}, "r2SCAN": {"vacuum_step_hafnia_less_silica_eV": -0.636, "slab_gap_eV": 2.774, "highest_filled_state_shares": {"Si": 0.05, "O": 0.93, "Hf": 0.0, "Sn": 0.0, "Li": 0.02}, "lowest_empty_state_shares": {"Si": 0.01, "O": 0.6, "Hf": 0.05, "Sn": 0.34, "Li": 0.0}, "threshold_shift_V": -1.142, "largest_force_left_eV_per_angstrom": 0.104, "dopants": {"Li": {"effective_coordination_number": 2.84, "oxygen_bond_angstrom": 1.938, "share_of_its_oxygens_on_Si": 0.43, "share_of_its_oxygens_on_Hf": 0.57}, "Sn": {"effective_coordination_number": 4.76, "oxygen_bond_angstrom": 2.01, "share_of_its_oxygens_on_Si": 0.14, "share_of_its_oxygens_on_Hf": 0.73}}, "Si_O_Si_bridges": 45, "oxygens_on_one_Si": 6, "O_O_bonds": 0}, "structure_from_the_learned_potentials": {"cell_angstrom": [10.5, 10.5, 29.0], "elements": "Si O O Si O O O O O O O O O O Si O O O O Si O Si O Si O O O Si O O Si O Si Si O O O O O Si O O Si Si Si Si Si O O O O O O Si Si O O O Si Si Si Si O O O O O O Si Si O O O O O Hf O O Hf Hf O O O Hf Hf O Hf O Hf O O Hf O O O O O O O O O O Hf Hf O Hf O Hf Hf Hf O O Hf O O O O O O O O Hf O O O O O O Hf O O Hf O Hf Hf O Hf O Hf Hf Hf O O O Sn O Sn O Sn O O O O O Sn O O Li O Sn Sn Li O O O", "tags": "011000001100101101111111010100100110011011101011111001101100001100000110122221121212221222111222221221211121111121112211121121211222111122212122111111111111111111111", "positions_angstrom": [[5.218, 5.362, 8.054], [1.49, 6.085, 11.74], [8.077, 3.761, 9.402], [4.324, 3.213, 6.165], [1.137, 1.319, 5.98], [6.629, 0.207, 6.183], [0.399, 10.289, 8.135], [4.559, 6.758, 7.495], [2.339, 4.31, 9.986], [2.727, 0.751, 12.685], [2.836, 3.386, 5.523], [2.194, 7.564, 6.71], [0.57, 8.052, 10.151], [7.838, 1.337, 8.3], [1.516, 3.034, 9.42], [9.992, 5.643, 10.164], [4.456, 1.588, 6.293], [9.097, 9.544, 9.662], [7.873, 7.109, 9.766], [10.312, 0.11, 13.517], [5.326, 5.336, 9.642], [4.62, 9.612, 9.421], [4.26, 10.342, 10.797], [6.172, 2.745, 12.043], [0.028, 6.51, 5.562], [9.354, 9.957, 12.412], [10.154, 7.907, 7.716], [0.141, 6.775, 11.141], [5.563, 3.87, 5.288], [4.366, 4.037, 7.587], [1.733, 1.916, 12.122], [4.326, 9.26, 6.342], [7.028, 4.199, 5.99], [9.476, 4.54, 9.148], [9.727, 7.082, 12.426], [3.38, 8.829, 8.707], [7.637, 2.713, 6.199], [5.669, 8.42, 9.493], [7.983, 2.535, 16.269], [1.472, 2.885, 6.259], [3.916, 5.307, 11.897], [7.171, 9.394, 11.246], [6.798, 7.931, 10.549], [0.607, 7.782, 6.392], [2.439, 4.802, 11.544], [0.201, 0.11, 6.513], [8.564, 10.19, 11.041], [4.683, 2.152, 12.246], [0.364, 1.498, 12.859], [7.07, 2.211, 13.308], [5.942, 6.984, 11.612], [1.792, 2.91, 7.851], [9.182, 0.542, 6.202], [5.39, 5.513, 11.261], [7.809, 2.163, 9.693], [9.522, 5.233, 7.612], [6.43, 2.189, 10.526], [1.744, 1.812, 10.472], [10.381, 8.952, 8.948], [7.81, 1.194, 6.698], [5.103, 0.162, 6.735], [3.623, 8.076, 7.281], [10.431, 3.269, 9.356], [8.699, 1.29, 10.737], [5.194, 0.178, 8.342], [0.514, 9.245, 5.678], [6.644, 5.122, 7.285], [0.252, 3.848, 5.786], [9.777, 5.136, 6.024], [4.279, 0.575, 12.241], [2.023, 3.496, 12.451], [8.309, 4.967, 5.303], [6.054, 7.663, 16.214], [5.422, 8.495, 21.887], [5.424, 5.776, 21.702], [1.926, 7.031, 23.284], [1.925, 5.777, 21.702], [7.495, 4.445, 19.975], [8.896, 5.898, 19.582], [5.42, 1.775, 23.276], [9.59, 2.073, 18.604], [3.671, 0.482, 23.64], [3.639, 10.002, 20.07], [7.172, 9.613, 22.173], [0.173, 4.368, 22.19], [1.92, 3.25, 21.894], [2.113, 9.374, 15.405], [7.169, 2.923, 23.71], [8.919, 1.776, 23.278], [8.922, 3.254, 21.897], [6.81, 10.196, 15.671], [0.756, 3.4, 18.26], [7.247, 9.72, 20.078], [7.172, 8.177, 23.706], [1.916, 0.527, 21.689], [8.926, 5.782, 21.708], [8.919, 0.528, 21.689], [1.924, 8.498, 21.886], [1.761, 0.866, 15.691], [0.17, 2.922, 23.711], [5.421, 0.525, 21.688], [7.092, 1.6, 19.404], [3.672, 4.365, 22.183], [1.923, 9.845, 19.049], [10.411, 5.849, 15.408], [4.214, 7.94, 17.176], [3.674, 8.179, 23.705], [1.863, 6.13, 19.589], [7.644, 3.202, 18.407], [0.273, 7.21, 17.005], [8.987, 7.817, 16.111], [1.301, 5.373, 17.771], [5.423, 7.029, 23.285], [4.504, 1.808, 18.556], [0.024, 7.082, 19.086], [1.518, 1.322, 18.281], [7.169, 0.481, 23.645], [3.676, 5.734, 23.657], [7.818, 7.223, 18.678], [8.756, 10.219, 17.696], [7.383, 7.97, 13.623], [3.673, 9.614, 22.169], [0.262, 4.544, 19.999], [3.33, 4.618, 19.914], [7.173, 5.734, 23.663], [3.211, 9.901, 17.302], [8.923, 8.5, 21.895], [0.115, 9.872, 19.986], [8.839, 0.385, 19.617], [5.423, 3.25, 21.891], [0.18, 5.735, 23.666], [1.919, 1.775, 23.277], [4.699, 1.856, 15.564], [5.455, 0.25, 19.532], [7.448, 8.621, 17.346], [5.572, 9.189, 18.196], [0.174, 9.616, 22.171], [0.168, 0.481, 23.646], [8.925, 7.032, 23.291], [10.296, 0.815, 16.699], [7.172, 4.368, 22.188], [9.565, 0.53, 14.906], [3.67, 2.923, 23.706], [0.177, 8.178, 23.704], [6.579, 1.591, 15.119], [2.751, 3.413, 17.253], [8.872, 6.853, 14.203], [2.089, 7.454, 16.175], [3.289, 1.468, 16.92], [0.861, 9.422, 13.907], [6.28, 4.353, 11.96], [8.043, 5.038, 14.477], [0.166, 2.943, 16.356], [9.149, 4.641, 17.828], [5.899, 8.847, 14.462], [2.581, 7.866, 18.896], [0.668, 9.367, 17.072], [8.364, 6.899, 8.107], [6.08, 3.934, 17.522], [4.339, 4.131, 18.287], [9.22, 4.188, 15.762], [2.545, 5.446, 16.313], [4.007, 8.651, 15.127], [4.051, 5.987, 17.53], [5.216, 10.302, 13.283]]}, "structure_after_r2SCAN": {"cell_angstrom": [10.5, 10.5, 29.0], "elements": "Si O O Si O O O O O O O O O O Si O O O O Si O Si O Si O O O Si O O Si O Si Si O O O O O Si O O Si Si Si Si Si O O O O O O Si Si O O O Si Si Si Si O O O O O O Si Si O O O O O Hf O O Hf Hf O O O Hf Hf O Hf O Hf O O Hf O O O O O O O O O O Hf Hf O Hf O Hf Hf Hf O O Hf O O O O O O O O Hf O O O O O O Hf O O Hf O Hf Hf O Hf O Hf Hf Hf O O O Sn O Sn O Sn O O O O O Sn O O Li O Sn Sn Li O O O", "tags": "011000001100101101111111010100100110011011101011111001101100001100000110122221121212221222111222221221211121111121112211121121211222111122212122111111111111111111111", "positions_angstrom": [[5.218, 5.362, 8.054], [1.478, 6.13, 11.746], [8.121, 3.8, 9.367], [4.324, 3.213, 6.165], [1.137, 1.319, 5.98], [6.629, 0.207, 6.183], [0.399, 10.289, 8.135], [4.559, 6.758, 7.495], [2.372, 4.407, 9.948], [2.792, 0.836, 12.703], [2.836, 3.386, 5.523], [2.194, 7.564, 6.71], [0.648, 8.095, 10.107], [7.838, 1.337, 8.3], [1.576, 3.1, 9.414], [10.008, 5.719, 10.13], [4.456, 1.588, 6.293], [9.112, 9.562, 9.665], [7.879, 7.163, 9.76], [10.261, 0.265, 13.405], [5.324, 5.381, 9.633], [4.611, 9.623, 9.413], [4.246, 10.379, 10.776], [6.17, 2.87, 11.918], [0.028, 6.51, 5.562], [9.266, 10.051, 12.385], [10.154, 7.907, 7.716], [0.171, 6.847, 11.094], [5.563, 3.87, 5.288], [4.366, 4.037, 7.587], [1.804, 1.988, 12.075], [4.326, 9.26, 6.342], [7.028, 4.199, 5.99], [9.521, 4.573, 9.153], [9.739, 7.276, 12.307], [3.38, 8.829, 8.707], [7.637, 2.713, 6.199], [5.652, 8.426, 9.451], [8.056, 2.846, 16.057], [1.472, 2.885, 6.259], [3.916, 5.418, 11.872], [7.118, 9.495, 11.142], [6.793, 7.996, 10.512], [0.607, 7.782, 6.392], [2.454, 4.878, 11.511], [0.201, 0.11, 6.513], [8.525, 10.263, 10.989], [4.663, 2.308, 12.104], [0.378, 1.57, 12.66], [7.13, 2.342, 13.121], [5.924, 7.087, 11.592], [1.792, 2.91, 7.851], [9.182, 0.542, 6.202], [5.388, 5.617, 11.237], [7.811, 2.22, 9.645], [9.522, 5.233, 7.612], [6.404, 2.294, 10.412], [1.897, 1.878, 10.434], [10.381, 8.952, 8.948], [7.81, 1.194, 6.698], [5.103, 0.162, 6.735], [3.623, 8.076, 7.281], [10.486, 3.322, 9.423], [8.682, 1.357, 10.699], [5.194, 0.178, 8.342], [0.514, 9.245, 5.678], [6.644, 5.122, 7.285], [0.252, 3.848, 5.786], [9.777, 5.136, 6.024], [4.325, 0.715, 12.159], [2.056, 3.568, 12.417], [8.309, 4.967, 5.303], [6.116, 7.949, 16.087], [5.489, 8.885, 21.612], [5.49, 6.166, 21.428], [1.992, 7.42, 23.01], [1.991, 6.167, 21.428], [7.565, 4.809, 19.715], [8.992, 6.244, 19.335], [5.487, 2.165, 23.001], [9.66, 2.444, 18.353], [3.737, 0.872, 23.366], [3.701, 10.396, 19.807], [7.238, 10.003, 21.898], [0.239, 4.758, 21.916], [1.986, 3.64, 21.619], [2.203, 9.712, 15.18], [7.236, 3.312, 23.435], [8.986, 2.165, 23.004], [8.989, 3.643, 21.623], [6.878, 10.454, 15.522], [0.833, 3.77, 18.007], [7.304, 10.111, 19.8], [7.238, 8.567, 23.432], [1.982, 0.917, 21.415], [8.993, 6.171, 21.434], [8.986, 0.918, 21.415], [1.991, 8.887, 21.612], [1.797, 1.203, 15.432], [0.237, 3.312, 23.437], [5.487, 0.914, 21.414], [7.137, 1.982, 19.113], [3.739, 4.755, 21.908], [1.972, 10.227, 18.807], [10.473, 6.193, 15.206], [4.246, 8.275, 16.999], [3.74, 8.569, 23.43], [1.997, 6.481, 19.314], [7.702, 3.584, 18.14], [0.355, 7.57, 16.794], [9.032, 8.157, 15.949], [1.374, 5.727, 17.514], [5.49, 7.419, 23.011], [4.537, 2.197, 18.299], [0.126, 7.433, 18.847], [1.584, 1.696, 18.017], [7.236, 0.87, 23.371], [3.742, 6.124, 23.383], [7.883, 7.582, 18.527], [8.827, 10.563, 17.475], [7.404, 8.179, 13.463], [3.74, 10.003, 21.894], [0.35, 4.903, 19.736], [3.387, 4.915, 19.669], [7.24, 6.124, 23.388], [3.27, 10.271, 17.052], [8.99, 8.89, 21.62], [0.169, 10.268, 19.726], [8.894, 0.785, 19.362], [5.489, 3.639, 21.616], [0.247, 6.124, 23.391], [1.986, 2.165, 23.002], [4.799, 2.16, 15.351], [5.505, 0.639, 19.278], [7.494, 8.976, 17.212], [5.605, 9.55, 17.987], [0.241, 10.005, 21.896], [0.234, 0.87, 23.371], [8.992, 7.422, 23.016], [10.353, 1.162, 16.496], [7.239, 4.757, 21.913], [9.541, 0.822, 14.748], [3.737, 3.313, 23.432], [0.244, 8.568, 23.43], [6.677, 1.831, 14.953], [2.819, 3.775, 16.971], [8.929, 7.163, 14.091], [2.182, 7.804, 15.991], [3.332, 1.828, 16.645], [0.786, 9.581, 13.835], [6.299, 4.469, 11.9], [8.093, 5.343, 14.292], [0.243, 3.285, 16.104], [9.219, 5.005, 17.57], [5.974, 9.08, 14.335], [2.66, 8.253, 18.676], [0.75, 9.724, 16.868], [8.332, 6.9, 8.091], [6.138, 4.3, 17.252], [4.408, 4.434, 18.048], [9.301, 4.507, 15.529], [2.626, 5.803, 16.095], [4.08, 8.945, 14.929], [4.072, 6.331, 17.41], [5.37, 10.565, 13.17]]}, "run_times": ["melt and quench of 2 cells with the learned potential PET-MAD, 64 runs (165 atoms): 2,043 to 7,352 s each on 4 vCPUs (AMD EPYC, Intel Xeon).", "r²SCAN relaxation, 126 runs (165 atoms): 115 to 735 s each on 16 vCPUs (AMD EPYC, Intel Xeon).", "HSE06 single point, 3 runs (165 atoms): 440 to 572 s each on 16 vCPUs (AMD EPYC)."]}